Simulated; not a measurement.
{"formula": "FePt3", "space_group": "Pm-3m", "property": "Raman spectrum", "method": {"name": "harmonic modes at Γ, from force constants by displacements in r²SCAN", "program": "The DFT code, with our own scripts for the modes and their symmetries", "known_error": "In our tests on 8 metals, half of 23 measured Raman lines were met within 2.1%, but three were 13 to 15% off."}, "notes": ["The magnetic order has less symmetry than the atoms, and the modes are averaged over its domains, so any splitting that it causes is left out.", "Scattering by magnons is left out.", "The k-points can move a metal's low modes far: in our tests a denser mesh raised one by half in one metal, and made a large imaginary one real in another.", "The values leave out spin–orbit coupling.", "The remaining notes are on the crystal's structure and ground state.", "A non-collinear magnetic order, of which none was calculated, may be lower.", "r²SCAN can give a metal moments that are too large, or that the real one lacks, and can choose the wrong order."], "caution": "The crystal's structure or ground state is in some doubt; see the notes after the results.", "values": {"lines_allowed_by_symmetry": 0, "strongest_line_cm-1": null, "strongest_line_percent_of_area": null, "strongest_line_efficiency_1e-9_per_cm_per_sr": 0, "total_efficiency_1e-9_per_cm_per_sr": 0, "lines": [], "optical_modes_by_where_symmetry_allows_them": {"infrared": "2T1u", "neither Raman nor infrared": "T2u"}}, "structure": {"cell": {"a": 3.884}, "sites": [["Fe", "1a", 0, 0, 0], ["Pt", "3c", 0, 0.5, 0.5]], "relaxed_in": "r²SCAN", "starting_structure": "a measured one from the Crystallography Open Database"}, "ground_state": {"method": "r²SCAN", "program": "dft", "energy_above_hull_meV_per_atom": 0, "magnetic_order": "antiferromagnetic"}, "notes_on_the_results": {"notes": ["There is no first-order Raman line. Weaker scattering by pairs of phonons isn't calculated.", "A separate calculation of its harmonic spectrum, by frozen waves, found no imaginary mode at its own wavevectors.", "The remaining notes are on the crystal's structure and ground state.", "Learned potentials relaxed some other structures of this formula and put them higher, and DFT didn't calculate them, so one may still be lower.", "In its magnetic order, a distortion strains the crystal by up to 0.8%, which is averaged out in the structure that is given."]}, "run_times": {"this_property": ["r²SCAN finite-difference Γ-point phonons with their ground state (8 atoms, 810 k-points, spin-polarised): 3.2 min on 16 vCPUs (AMD EPYC)."]}}